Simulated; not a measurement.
{"material": "amorphous SiO₂/largely crystalline HfO₂ with an oxide layer of 75% Ba and 25% Ga", "family": "dipole layers between amorphous silica and largely crystalline hafnia", "design": {"dopant": "Ba", "codopant": "Ga", "share": 25}, "added_cations_1e14_per_cm2": {"Ba": 5.44, "Ga": 1.81}, "method": "Learned potentials made this structure. NEP89 quenched the two films, and PET-MAD relaxed them, and then, with every mass set to 25 u, melted the middle of the stack at 5000 K, held it at 3200 K for 4.5 ps, cooled it to 1400 K in 9 ps and then to 100 K, and relaxed it. r²SCAN at 500 eV (PAW, Γ point, dipole correction) then relaxed it for up to 12 steps, towards 0.12 eV/Å. Atoms tagged 0 stayed where the potentials put them, and those tagged 2 moved as one body. The undoped stacks' and crystalline oxides' values were calculated beforehand in the DFT code, with the same PAW files. A threshold shift is the vacuum step of a blank, which is the same stack with a layer of HfO₂, less this stack's.", "check_against_measurements": "This method missed its check: for six elements, differences between mean shifts were 0.32 V off, where 0.25 was allowed and predicting no change gives 0.44. That supports a large change's direction, and not its size. The other quantities are unchecked. No measured shift was compared for Ba. No measured shift was compared for Ga.", "limits": "There is no silicon channel, gate metal or fixed charge, and the layer was put at the interface by hand. The potentials have no explicit long-range electrostatics. PET-MAD's energies favour large dipoles more than r²SCAN's do, so it probably exaggerates differences between layers. The slab's free faces can set its gap. The melt's height is fixed by an assumed volume for each oxide, which the added thickness mostly repeats.", "note": "This is one small glass. Its step scatters from glass to glass by 0.6 to 1.2 V, depending on the layer, so only the mean of many is a prediction. A state's shares are as the DFT code divides it among the atoms, and another division would give other shares.", "zero_of_the_shifts": "The blank only adds HfO₂ to HfO₂, which should shift nothing, yet its vacuum step lies 0.26 ± 0.05 V from that of the stack with no layer, for an unknown cause. So the zero of these shifts is unsure by about that much, and those from the blank were mostly more negative than the measured ones.", "threshold_shift_of_all_cells_V": {"mean": -0.986, "standard_error": 0.088, "cells": 128, "mean_from_the_stack_with_no_layer": -0.721}, "r2SCAN": {"vacuum_step_hafnia_less_silica_eV": -0.716, "slab_gap_eV": 3.75, "highest_filled_state_shares": {"Si": 0.0, "O": 0.95, "Hf": 0.04, "Ba": 0.0, "Ga": 0.0}, "lowest_empty_state_shares": {"Si": 0.01, "O": 0.49, "Hf": 0.24, "Ba": 0.25, "Ga": 0.01}, "threshold_shift_V": -0.792, "largest_force_left_eV_per_angstrom": 0.06, "dopants": {"Ba": {"effective_coordination_number": 5.62, "oxygen_bond_angstrom": 2.72, "share_of_its_oxygens_on_Si": 0.52, "share_of_its_oxygens_on_Hf": 0.55}, "Ga": {"effective_coordination_number": 4.42, "oxygen_bond_angstrom": 1.88, "share_of_its_oxygens_on_Si": 0.44, "share_of_its_oxygens_on_Hf": 0.67}}, "Si_O_Si_bridges": 42, "oxygens_on_one_Si": 12, "O_O_bonds": 0}, "structure_from_the_learned_potentials": {"cell_angstrom": [10.5, 10.5, 30.0], "elements": "Si O O O O O O Si O Si O O Si O Si Si O O O O O O O Si O Si Si Si O Si O O Si O Si O O O Si Si O O O O O O Si Si O O O O O O Si Si O O O O O Si Si O O O O Si O Si O Si O Hf Hf O Hf Hf Hf O O Hf Hf O O Hf Hf O Hf O O O O O O O Hf O Hf Hf O O O Hf O O O O O O Hf O O Hf O O O Hf O O O Hf O O O Hf O Hf O O O O O O O Hf Hf O Hf Hf O O O O Ba O O O Ba O Ba Ba Ga Ga Ba O O O O Ba O", "tags": "00010101010100010110011010101001110000010110100111100011001011001011111012222121222122121121212221111221221122111111122222211221112121211221211111111111111111111", "positions_angstrom": [[4.192, 7.309, 6.569], [10.113, 2.678, 7.245], [5.676, 0.878, 5.447], [5.048, 5.381, 16.106], [7.445, 2.252, 6.952], [4.596, 0.476, 11.658], [2.158, 2.069, 6.723], [4.666, 9.35, 11.849], [2.629, 6.923, 6.341], [0.256, 2.446, 12.36], [1.363, 6.406, 8.669], [2.536, 5.069, 10.796], [7.486, 5.762, 8.903], [6.693, 7.176, 8.79], [5.198, 10.013, 6.266], [7.807, 0.423, 9.898], [8.448, 8.192, 6.702], [7.84, 5.182, 10.408], [1.323, 7.692, 13.634], [10.499, 6.681, 6.302], [5.989, 3.708, 5.579], [4.035, 2.687, 10.435], [1.409, 7.409, 11.035], [3.377, 1.341, 7.519], [3.018, 9.212, 12.182], [1.363, 6.176, 7.042], [8.88, 0.057, 12.84], [5.959, 2.256, 6.329], [6.705, 4.038, 17.781], [1.162, 3.162, 7.405], [6.44, 9.789, 7.287], [6.975, 4.276, 13.798], [1.324, 6.011, 10.205], [8.043, 0.15, 11.452], [8.837, 1.728, 7.549], [5.156, 6.067, 6.209], [8.263, 9.516, 9.105], [6.666, 4.734, 7.949], [5.213, 7.354, 9.407], [9.17, 4.981, 11.372], [4.788, 8.552, 5.663], [8.118, 0.846, 14.051], [4.88, 6.016, 10.269], [4.737, 2.256, 7.429], [6.19, 2.563, 11.907], [1.644, 3.34, 8.96], [6.424, 5.077, 6.355], [5.305, 1.709, 10.876], [6.259, 0.987, 9.769], [2.919, 0.801, 16.36], [9.5, 3.44, 11.9], [8.926, 6.031, 8.22], [8.643, 1.626, 9.157], [3.774, 10.405, 6.935], [6.253, 5.511, 17.157], [5.73, 3.453, 13.227], [4.245, 7.67, 8.166], [7.83, 5.786, 5.854], [5.054, 8.6, 10.444], [1.404, 4.589, 6.718], [0.796, 2.925, 13.787], [2.276, 7.792, 12.346], [8.938, 6.659, 6.709], [8.978, 0.225, 6.937], [10.253, 0.894, 12.523], [2.813, 1.052, 9.016], [10.445, 5.276, 10.45], [2.481, 2.359, 9.977], [1.532, 2.234, 11.296], [3.938, 5.511, 11.494], [4.706, 4.573, 12.511], [8.029, 9.513, 7.495], [5.697, 0.651, 16.564], [9.511, 1.506, 24.127], [4.264, 9.339, 23.026], [0.765, 7.9, 24.55], [6.012, 1.504, 24.127], [0.817, 3.386, 19.276], [9.511, 6.755, 24.126], [2.394, 9.696, 18.712], [2.513, 8.223, 22.733], [7.761, 9.342, 23.029], [2.513, 6.752, 24.123], [4.391, 6.912, 20.536], [0.759, 5.46, 24.492], [0.762, 4.089, 23.024], [9.386, 5.821, 20.343], [7.757, 5.462, 24.499], [2.671, 0.305, 20.339], [0.78, 6.802, 20.604], [7.763, 2.654, 24.553], [4.102, 8.295, 16.872], [6.013, 2.975, 22.737], [0.795, 9.758, 20.826], [7.764, 7.904, 24.553], [4.262, 7.901, 24.552], [7.761, 4.092, 23.027], [4.276, 4.374, 20.856], [7.52, 0.626, 15.936], [5.957, 10.376, 20.273], [0.628, 8.294, 17.023], [2.512, 2.972, 22.732], [4.26, 2.651, 24.551], [4.16, 10.192, 17.455], [7.758, 0.213, 24.501], [9.5, 0.253, 22.542], [8.501, 2.027, 16.922], [3.519, 6.735, 12.51], [0.765, 2.651, 24.551], [2.508, 0.248, 22.541], [2.671, 5.726, 20.373], [7.67, 6.7, 20.58], [2.598, 7.112, 18.799], [8.079, 2.958, 18.871], [7.691, 4.121, 20.639], [7.386, 1.257, 19.698], [9.826, 1.915, 19.459], [0.763, 9.339, 23.025], [9.511, 8.227, 22.738], [6.008, 0.252, 22.541], [0.759, 0.21, 24.494], [4.262, 4.09, 23.024], [2.509, 5.498, 22.54], [7.737, 9.532, 20.938], [5.616, 6.18, 18.508], [6.013, 6.752, 24.126], [6.006, 5.501, 22.54], [6.0, 5.622, 20.498], [1.961, 1.813, 19.283], [8.37, 9.426, 16.324], [4.263, 0.21, 24.497], [9.753, 9.623, 18.8], [6.013, 8.226, 22.738], [4.453, 0.937, 19.209], [9.5, 5.502, 22.54], [9.17, 7.698, 16.886], [9.292, 0.166, 20.36], [9.512, 2.977, 22.738], [2.512, 1.503, 24.124], [0.848, 8.256, 19.149], [4.262, 5.459, 24.496], [9.736, 6.726, 15.22], [9.65, 7.008, 18.704], [0.808, 4.285, 20.949], [4.223, 3.016, 17.308], [4.204, 9.644, 21.008], [9.147, 6.019, 12.627], [7.52, 6.357, 16.613], [2.387, 6.643, 16.121], [5.522, 8.918, 13.086], [9.129, 4.095, 14.934], [6.313, 6.82, 14.096], [4.437, 7.655, 18.725], [9.982, 7.439, 13.548], [2.972, 1.16, 13.795], [9.158, 9.021, 13.236], [5.624, 9.098, 18.806], [4.889, 2.614, 14.291], [2.294, 4.552, 18.63], [0.488, 0.441, 17.005], [9.584, 4.388, 18.735]]}, "structure_after_r2SCAN": {"cell_angstrom": [10.5, 10.5, 30.0], "elements": "Si O O O O O O Si O Si O O Si O Si Si O O O O O O O Si O Si Si Si O Si O O Si O Si O O O Si Si O O O O O O Si Si O O O O O O Si Si O O O O O Si Si O O O O Si O Si O Si O Hf Hf O Hf Hf Hf O O Hf Hf O O Hf Hf O Hf O O O O O O O Hf O Hf Hf O O O Hf O O O O O O Hf O O Hf O O O Hf O O O Hf O O O Hf O Hf O O O O O O O Hf Hf O Hf Hf O O O O Ba O O O Ba O Ba Ba Ga Ga Ba O O O O Ba O", "tags": "00010101010100010110011010101001110000010110100111100011001011001011111012222121222122121121212221111221221122111111122222211221112121211221211111111111111111111", "positions_angstrom": [[4.192, 7.309, 6.569], [10.113, 2.678, 7.245], [5.676, 0.878, 5.447], [4.87, 5.226, 15.852], [7.445, 2.252, 6.952], [4.539, 0.476, 11.559], [2.158, 2.069, 6.723], [4.62, 9.364, 11.82], [2.629, 6.923, 6.341], [0.228, 2.419, 12.327], [1.363, 6.406, 8.669], [2.506, 5.048, 10.78], [7.486, 5.762, 8.903], [6.693, 7.176, 8.79], [5.198, 10.013, 6.266], [7.784, 0.425, 9.871], [8.448, 8.192, 6.702], [7.815, 5.138, 10.38], [1.262, 7.679, 13.605], [10.499, 6.681, 6.302], [5.989, 3.708, 5.579], [4.031, 2.707, 10.387], [1.341, 7.362, 11.032], [3.377, 1.341, 7.519], [2.964, 9.191, 12.107], [1.363, 6.176, 7.042], [8.874, 0.034, 12.769], [5.959, 2.256, 6.329], [6.485, 3.887, 17.586], [1.162, 3.162, 7.405], [6.44, 9.789, 7.287], [6.927, 4.274, 13.709], [1.285, 5.972, 10.192], [7.996, 0.144, 11.417], [8.837, 1.728, 7.549], [5.156, 6.067, 6.209], [8.263, 9.516, 9.105], [6.666, 4.734, 7.949], [5.213, 7.354, 9.407], [9.154, 4.923, 11.323], [4.788, 8.552, 5.663], [8.109, 0.839, 13.951], [4.859, 6.017, 10.265], [4.737, 2.256, 7.429], [6.17, 2.553, 11.845], [1.644, 3.34, 8.96], [6.424, 5.077, 6.355], [5.286, 1.706, 10.814], [6.241, 0.984, 9.709], [2.705, 0.648, 16.152], [9.466, 3.385, 11.851], [8.926, 6.031, 8.22], [8.643, 1.626, 9.157], [3.774, 10.405, 6.935], [6.032, 5.35, 16.946], [5.692, 3.419, 13.173], [4.245, 7.67, 8.166], [7.83, 5.786, 5.854], [5.072, 8.591, 10.45], [1.404, 4.589, 6.718], [0.749, 2.892, 13.762], [2.224, 7.774, 12.322], [8.938, 6.659, 6.709], [8.978, 0.225, 6.937], [10.257, 0.853, 12.448], [2.813, 1.052, 9.016], [10.426, 5.191, 10.384], [2.477, 2.36, 9.969], [1.534, 2.228, 11.286], [3.902, 5.494, 11.475], [4.631, 4.531, 12.495], [8.029, 9.513, 7.495], [5.466, 0.511, 16.395], [9.248, 1.294, 23.867], [4.0, 9.127, 22.766], [0.501, 7.688, 24.29], [5.749, 1.292, 23.867], [0.565, 3.2, 19.001], [9.248, 6.543, 23.866], [2.176, 9.512, 18.484], [2.25, 8.01, 22.473], [7.498, 9.13, 22.769], [2.25, 6.54, 23.863], [4.145, 6.702, 20.33], [0.496, 5.247, 24.232], [0.499, 3.876, 22.764], [9.147, 5.62, 20.1], [7.494, 5.25, 24.239], [2.425, 0.147, 20.087], [0.546, 6.604, 20.389], [7.5, 2.442, 24.293], [3.884, 8.126, 16.645], [5.749, 2.762, 22.478], [0.532, 9.566, 20.558], [7.5, 7.691, 24.294], [3.998, 7.688, 24.292], [7.498, 3.88, 22.767], [4.014, 4.152, 20.58], [7.279, 0.521, 15.735], [5.705, 10.191, 20.057], [0.412, 8.155, 16.827], [2.249, 2.76, 22.472], [3.997, 2.439, 24.292], [3.934, 10.016, 17.238], [7.494, 0.0, 24.242], [9.237, 0.04, 22.282], [8.298, 1.856, 16.761], [3.48, 6.728, 12.482], [0.501, 2.438, 24.291], [2.245, 0.036, 22.281], [2.419, 5.527, 20.133], [7.42, 6.485, 20.308], [2.365, 6.944, 18.592], [7.841, 2.765, 18.679], [7.45, 3.914, 20.421], [7.133, 1.046, 19.45], [9.568, 1.755, 19.328], [0.5, 9.126, 22.765], [9.248, 8.014, 22.478], [5.744, 0.039, 22.282], [0.496, -0.003, 24.234], [3.999, 3.877, 22.765], [2.246, 5.286, 22.28], [7.472, 9.323, 20.684], [5.317, 5.987, 18.271], [5.749, 6.54, 23.866], [5.743, 5.289, 22.28], [5.749, 5.419, 20.246], [1.689, 1.613, 18.963], [8.087, 9.299, 16.078], [4.0, -0.003, 24.237], [9.46, 9.42, 18.528], [5.75, 8.013, 22.478], [4.2, 0.774, 19.001], [9.237, 5.29, 22.281], [8.933, 7.62, 16.747], [9.02, -0.039, 20.102], [9.249, 2.764, 22.478], [2.249, 1.29, 23.864], [0.626, 8.08, 18.945], [3.999, 5.246, 24.236], [9.541, 6.635, 15.103], [9.443, 6.828, 18.503], [0.581, 4.069, 20.683], [3.987, 2.856, 17.162], [3.932, 9.446, 20.749], [9.145, 5.982, 12.538], [7.302, 6.238, 16.476], [2.2, 6.429, 15.966], [5.432, 9.007, 13.11], [8.993, 3.998, 14.93], [6.182, 6.801, 14.023], [4.194, 7.487, 18.519], [9.916, 7.389, 13.484], [2.927, 1.114, 13.683], [9.163, 8.999, 13.136], [5.381, 8.917, 18.585], [4.899, 2.516, 14.221], [2.019, 4.393, 18.343], [0.281, 0.262, 16.748], [9.344, 4.198, 18.461]]}, "run_times": ["melt and quench of 2 cells with the learned potential PET-MAD, 64 runs (161 atoms): 2,061 to 5,702 s each on 4 vCPUs (AMD EPYC, Intel Xeon).", "r²SCAN relaxation, 128 runs (161 atoms): 118 to 1,322 s each on 16 vCPUs (AMD EPYC, Intel Xeon).", "HSE06 single point, 4 runs (161 atoms): 533 to 965 s each on 16 vCPUs (AMD EPYC, Intel Xeon)."]}